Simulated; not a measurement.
{"formula": "Ca4RhZn", "space_group": "C2/c", "property": "optical response and colour of a metal", "method": {"name": "r²SCAN", "program": "dft", "known_error": "In our tests on 21 metals, its reflectance near 633 nm missed the measured one by 4 percentage points in the median, but by 19 to 28 in copper, TiN and AuAl₂, and in an earlier test by 38 in VN."}, "notes": ["The spectrum is that of independent particles, without local fields or spin–orbit coupling. The free electrons' damping isn't calculated, but taken as 0.1 eV. The transitions between bands are smeared by 0.1 eV, and their lifetimes, which would smooth peaks and dips, are left out.", "A reflectance is a flat surface's at normal incidence, and the colour is that of its mirror reflection in daylight. They and ε are means over polarisations. The film is free-standing and has that mean ε, and the sunlight is AM1.5G. The sphere is far smaller than the wavelength, and a value for a range is a mean over photon energy.", "The lowest plasmon is taken as the first energy at which ε₁ rises through zero with an ε₂ under 2, or under 5 if that zero is sharp. The strongest peak of energy loss can lie far higher. Over 8 eV ε₁ often grazes zero, so the plasmon can be many eV wide, and another zero could have counted. Its energy hasn't been tested against measurement."], "structure": {"cell": {"a": 9.269, "b": 13.642, "c": 6.419, "beta": 120.44}, "sites": [["Ca", "8f", 0.1161, 0.1705, 0.0847], ["Ca", "8f", 0.2115, 0.4364, 0.2925], ["Rh", "4e", 0, 0.0009, 0.25], ["Zn", "4e", 0, 0.6359, 0.25]], "relaxed_in": "r²SCAN", "starting_structure": "a calculated one from the Alexandria database"}, "values": {"unscreened_plasma_energy_of_free_electrons_eV": 2.76, "least_unscreened_plasma_energy_over_polarisations_eV": 2.34, "polarisation_of_plasmon_and_onset": "in the direction in which the crystal conducts best", "lowest_plasmon_eV": 9.61, "interband_onset_eV": null, "reflectance_percent": {"450 nm": 53, "550 nm": 60, "633 nm": 65, "650 nm": 65}, "permittivity_at_633_nm": {"ε1": -8.6, "ε2": 9.8}, "interband_ε2": {"0.5 eV": 83, "0.75 eV": 50, "1 eV": 35, "1.25 eV": 22, "1.5 eV": 17, "2 eV": 9.2, "3 eV": 4.6, "5 eV": 3.3}, "plasmonic_quality_−ε1/ε2_at_633_nm": 0.88, "colour_CIELAB": {"L*": 82, "a*": 0, "b*": 8, "C*": 8}, "sunlight_absorbed_by_an_opaque_piece_percent": 35, "daylight_through_a_10_nm_film_percent": 44, "width_of_hyperbolic_range_eV": 0.0, "absorption_of_a_small_sphere_in_water_um2_per_um3": {"400 to 700 nm": 39, "700 to 1350 nm": 6.0}, "mean_interband_ε2_from_800_to_2500_nm": 38}, "ground_state": {"method": "r²SCAN", "program": "dft", "energy_above_hull_meV_per_atom": 24, "magnetic_order": "none"}, "notes_on_the_results": {"notes": ["The free electrons' plasma energy is 2.76 eV (3.4 at 57° from a, 2.4 along b and 2.3 at 26° from c). The plasmon is given for light polarised in the direction in which the crystal conducts best. With the transitions between bands, the lowest plasmon lies at 9.61 eV, where that polarisation's ε₁ rises through zero and ε₂, with the free electrons' part, is 0.52.", "For light polarised in the direction in which the crystal conducts best, the ε₂ of the transitions between bands is already over 1 at 0.3 eV, the lowest energy that is looked at, so no onset is given. A clear window, in which it stays under 1 just above the plasmon, is looked for only where the plasmon lies under 5 eV.", "At 633 nm, depending on the polarisation, the reflectance runs from 62 to 66%, a contrast of 4 points.", "The absorption of a small sphere of it in water has no strong, clear peak between 0.5 and 5 eV, but rises to 97 μm² per μm³ by 5 eV. The sphere's plasmon needs ε₁ near −3.5 and a small ε₂.", "From 0.3 eV, the lowest energy that is looked at, to 0.51 eV, ε₁ is negative for one polarisation and positive for another. But to count as hyperbolic it has to be larger in size than ε₂ in both, and no such range is 0.05 eV wide. Within that stretch it comes nearest at 0.32 eV, where ε is −81 + 119i at 58° from c and 28 + 109i at 27° from a."]}, "run_times": {"this_property": ["r²SCAN single point with independent-particle optics (12 atoms, 160 k-points, 40-point k-mesh for the optics, 216 bands, k·p interpolation between the k-points): 48 s on 16 vCPUs (AMD EPYC)."]}}